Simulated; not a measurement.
{"formula": "Ti2RhPt", "space_group": "C2/m", "property": "plasma frequency and Fermi velocity", "method": {"name": "r²SCAN", "program": "The DFT code and BoltzTraP2 26.3.1", "known_error": "In our tests on 28 metals, its plasma frequencies missed the measured ones by 13% in the median and were mostly too high, most of all in the magnets Fe and FeSn, at 1.7 and 2.6 times the measured."}, "notes": ["The sums over the Fermi surface are at 300 K, without spin–orbit coupling. The plasma frequency is Drude's, unscreened. All electrons are taken to have one mean free path λ, which isn't calculated. Correlations that make electrons heavier are left out.", "These are the figures of the magnetic order that is given, and can change much with that order.", "The remaining notes are on the crystal's structure and ground state.", "r²SCAN can give a metal moments that are too large, or that the real one lacks, and can choose the wrong order."], "caution": "Some of these results are doubtful; see the notes after them.", "structure": {"cell": {"a": 9.328, "b": 5.718, "c": 4.663, "beta": 104.27}, "sites": [["Ti", "8j", 0.1251, 0.2483, 0.2514], ["Rh", "4i", 0.1245, 0, 0.7532], ["Pt", "4i", 0.3748, 0, 0.2495]], "relaxed_in": "r²SCAN", "starting_structure": "a calculated one from the Alexandria database"}, "values": {"plasma_frequency_eV": 4.79, "rms_fermi_velocity_1e5_m_per_s": 4.22, "resistivity_times_mean_free_path_1e-16_ohm_m2": 9.72, "lowest_plasma_frequency_eV": 4.48, "highest_plasma_frequency_eV": 5.29, "resistivity_times_mean_free_path_along_best_axis_1e-16_ohm_m2": 8.88, "resistivity_times_mean_free_path_along_worst_axis_1e-16_ohm_m2": 10.3}, "ground_state": {"method": "r²SCAN", "program": "dft", "energy_above_hull_meV_per_atom": 25, "magnetic_order": "antiferromagnetic"}, "notes_on_the_results": {"notes": ["The plasma frequency is 5.29 eV at 12° from [10−1], 4.55 along b and 4.48 at 26° from [101], with a root mean square of 4.79. On their own k-mesh, these sums have 0.74 states per eV and atom at the Fermi level.", "The resistivity times λ is 8.88 × 10⁻¹⁶ Ω m² at 9° from [10−1], 10.1 along b and 10.3 at 29° from [101], with a harmonic mean of 9.72.", "A check of the slopes at some points suggests that the interpolation makes the plasma frequency about 5% too low."]}, "run_times": {"this_property": ["r²SCAN single point with band energies, 69 runs (16 atoms, 500 k-points, spin-polarised): from 42 s (bands at 379 k-points) to 2.7 min (bands at 374 k-points) on 16 vCPUs, summing to 77 min.", "BoltzTraP2, band interpolation and Boltzmann transport, 4 runs (16 atoms, 26 bands): from 6 s (93 irreducible k-points) to 24 s (1,814 irreducible k-points) on 4 vCPUs (Intel Xeon), summing to 49 s.", "BoltzTraP2, band interpolation and Boltzmann transport, 2 runs (16 atoms, 26 bands): 79 s (5,310 irreducible k-points) and 15 min (15,326 irreducible k-points) on 32 vCPUs (Intel Xeon).", "Together these used 29 vCPU-hours."]}}